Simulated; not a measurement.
{"formula": "Zr2ZnGa3", "space_group": "R-3m", "property": "orbital make-up of the electronic states", "method": {"name": "r²SCAN, with Löwdin's projections of the states", "program": "our DFT code", "known_error": "In our tests on 61 crystals, our DFT code and VASP agreed within 0.05 eV on a centre and 1 point on a share nine times in ten, but another choice of orbitals often changes a share by 10 to 60% of itself, and typically moves a centre by 0.1 eV, or by 0.3 for an early metal's d and 0.7 for a metal's p."}, "notes": ["Our DFT code projects the states on free atoms' orbitals, made orthogonal by Löwdin's method, and our own script averages over energy, so counts and shares are approximate.", "A shell's centre is the mean energy of the middle 80% of its filled states, over all its element's atoms, and its marks are the means around their 10% and 90% points. Its count includes its share of the bonds, so a formally empty shell has one too.", "In our tests against measurement (in arXiv:1505.05245 and arXiv:2007.11150), r²SCAN put the d states of Zn and Cd 1.6 to 3.2 eV too high.", "Energies are from the Fermi level, and states are counted down to −17 eV. A shell may have gaps between its marks, so its centre is a mean and needn't be a level. Weight in a distant band can pull a mark far out, and the centre too.", "Densities of states are of both spins, and are converged to about 5%, except beside narrow peaks and in dips. Those at the Fermi level are averaged over about 0.1 eV, so beside a steep edge they take in its tail.", "The rest of the states lies in shells that aren't named, such as most elements' outer s, or in no orbital, as between the atoms. Most metals' empty p shells aren't projected on, so their neighbours' counts and shares take in part of that weight."], "caution": "The crystal's structure or ground state is in some doubt; see the notes after the results.", "values": {"filled_shells": {"Zr 4d": {"electrons_per_atom": 3.2, "centre_eV": -1.74, "lower_mark_eV": -5.5, "upper_mark_eV": -0.3}, "Zn 3d": {"electrons_per_atom": 9.9, "centre_eV": -7.75, "lower_mark_eV": -8.0, "upper_mark_eV": -7.5}, "Ga 4s": {"electrons_per_atom": 1.0, "centre_eV": -7.2, "lower_mark_eV": -10.4, "upper_mark_eV": -2.8}, "Ga 4p": {"electrons_per_atom": 2.5, "centre_eV": -3.8, "lower_mark_eV": -8.6, "upper_mark_eV": -1.1}}, "states_at_the_fermi_level_per_eV_per_atom": 0.46, "mean_states_per_eV_per_atom_in_ranges_from_the_fermi_level": {"−1.5 to 0 eV": 0.58, "−0.3 to 0 eV": 0.43, "0 to 0.3 eV": 0.36, "0 to 1.5 eV": 0.29}, "shares_at_the_fermi_level_percent": {"Zr 4d": 79, "Ga 4p": 11, "Ga 4s": 1, "Zn 3d": 1, "the rest": 8}, "states_at_the_fermi_level_per_eV_per_atom_of_its_element": {"Zr 4d": 1.09, "Zn 3d": 0.018, "Ga 4s": 0.011, "Ga 4p": 0.097}}, "structure": {"cell": {"a": 5.258, "c": 12.646}, "sites": [["Zr", "6c", 0, 0, 0.3752], ["Zn", "3a", 0, 0, 0], ["Ga", "9d", 0.5, 0, 0.5]], "relaxed_in": "r²SCAN", "starting_structure": "a guess, made by putting other elements into another crystal's structure, and relaxing or resizing it with learned potentials"}, "ground_state": {"method": "r²SCAN", "program": "our DFT code", "energy_above_hull_meV_per_atom": 53, "magnetic_order": "ferromagnetic", "kind_of_order_is_decided_in_this_method": false}, "notes_on_the_results": {"notes": ["Within 1.5 eV of the Fermi level the density of states, per eV and atom and averaged over about 0.1 eV, is highest (0.78) at −0.85 eV. Within 1.5 eV of the Fermi level it is lowest (0.15) at +0.55 eV.", "The remaining notes are on the crystal's structure and ground state.", "The magnetic order is undecided, since the lowest states are too close to rank with confidence. DFT often gives a metal weak moments that the real one lacks, so this one's may not be real."]}, "run_times": {"this_property": ["Our DFT code, r²SCAN single point with density of states (6 atoms, 8×8×8 k-mesh, 15×15×15 k-mesh for the density of states, spin-polarised): 27 s on 16 vCPUs (AMD EPYC)."]}}